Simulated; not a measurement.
{"formula": "K2TlUCl6", "space_group": "C2/m", "property": "Bader charges", "method": {"name": "r²SCAN+U (U = 1 eV on uranium), with Bader's analysis of the density", "program": "our DFT code", "known_error": "In our tests on over 100 crystals, our DFT code's and VASP's mean charges of an element differed by 0.01 e in the median, and by about 0.3 e at most, in perchlorates, where our DFT code's match a calculation with all the electrons."}, "notes": ["A Bader charge is not an oxidation state: in a salt it's usually smaller, and in an alloy it also counts how the atoms share the space.", "Our own script averages the atoms' charges, and gives any maximum of the density on a bond between two like atoms of a non-metal or metalloid to those atoms.", "The values leave out spin–orbit coupling.", "The remaining notes are on the crystal's structure and ground state.", "The ground state's moments on uranium are the spins alone, without the orbital moments that spin–orbit coupling brings. The real moments on uranium, and their order, may be quite different, or they may vanish.", "In our tests on UO₂, CeO₂ and CeF₃, the gap in r²SCAN+U was about 1 to 3 eV too narrow (against the measured gaps in Chen and Kaltsoyannis, J. Phys. Chem. C 126, 11426, 2022; Lukens et al., Chemical Science, 2023; and Itoh et al., Journal of Luminescence, 2009).", "With spin–orbit coupling a gap in r²SCAN+U is usually too narrow, so it needn't be nearer the real one than the gap without.", "r²SCAN+U can choose the wrong magnetic order, or give one to a crystal that really has none."], "caution": "The crystal's structure or ground state is in some doubt; see the notes after the results.", "structure": {"cell": {"a": 13.419, "b": 7.933, "c": 7.913, "beta": 124.02}, "sites": [["K", "4i", 0.2486, 0, 0.7114], ["Tl", "2a", 0, 0, 0], ["U", "2d", 0, 0.5, 0.5], ["Cl", "4i", 0.2765, 0, 0.1314], ["Cl", "8j", 0.0816, 0.2587, 0.3523]], "relaxed_in": "r²SCAN+U (U = 1 eV on uranium)", "starting_structure": "a calculated one from the Alexandria database"}, "values": {"mean_charges_e": {"K": 0.89, "Tl": 0.76, "U": 2.13, "Cl": -0.78}, "mean_basin_volumes_Å3": {"K": 23.3, "Tl": 32.9, "U": 21.8, "Cl": 37.7}}, "ground_state": {"method": "r²SCAN+U", "program": "our DFT code", "energy_above_hull_meV_per_atom": 63, "magnetic_order": "ferromagnetic", "kind_of_order_is_decided_in_this_method": false}, "notes_on_the_results": {"notes": ["The basins leave out 6% of the cell, where the density is under 0.001 electrons per bohr³.", "The remaining notes are on the crystal's structure and ground state.", "The magnetic order is undecided, since the lowest states are too close to rank with confidence. The spins lie 7.8 Å or more apart and hardly couple, so they would be paramagnetic at all but the lowest temperatures.", "The gap depends on the order: in r²SCAN+U and on the same k-points, another state, with opposed spins and no net moment, has a gap that is 0.12 eV wider."]}, "run_times": {"this_property": ["Our DFT code, r²SCAN+U single point with Bader charges (10 atoms, 128 k-points, spin-polarised): 33 s on 16 vCPUs (Intel Xeon)."]}}